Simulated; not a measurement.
{"formula": "ScHfB4", "space_group": "Immm", "property": "orbital make-up of the electronic states", "method": {"name": "r²SCAN, with Löwdin's projections of the states", "program": "our DFT code", "known_error": "In our tests on 61 crystals, our DFT code and VASP agreed within 0.05 eV on a centre and 1 point on a share nine times in ten, but another choice of orbitals often changes a share by 10 to 60% of itself, and typically moves a centre by 0.1 eV, or by 0.3 for an early metal's d and 0.7 for a metal's p."}, "notes": ["Our DFT code projects the states on free atoms' orbitals, made orthogonal by Löwdin's method, and our own script averages over energy, so counts and shares are approximate.", "A shell's centre is the mean energy of the middle 80% of its filled states, over all its element's atoms, and its marks are the means around their 10% and 90% points. Its count includes its share of the bonds, so a formally empty shell has one too.", "Energies are from the Fermi level, and states are counted down to −17 eV. A shell may have gaps between its marks, so its centre is a mean and needn't be a level. Weight in a distant band can pull a mark far out, and the centre too.", "Densities of states are of both spins, and are converged to about 5%, except beside narrow peaks and in dips. Those at the Fermi level are averaged over about 0.1 eV, so beside a steep edge they take in its tail.", "The rest of the states lies in shells that aren't named, such as most elements' outer s, or in no orbital, as between the atoms. Most metals' empty p shells aren't projected on, so their neighbours' counts and shares take in part of that weight.", "The d shell of Sc is wide enough to take in part of the neighbours' states, so its weight in the filled states and at the Fermi level can be too high.", "These states are calculated without spin–orbit coupling, which would split Hf 5d."], "structure": {"cell": {"a": 3.137, "b": 5.438, "c": 6.99}, "sites": [["Sc", "2a", 0, 0, 0], ["Hf", "2c", 0.5, 0.5, 0], ["B", "8l", 0, 0.3334, 0.2505]], "relaxed_in": "r²SCAN", "starting_structure": "a calculated one from the Open Quantum Materials Database"}, "values": {"filled_shells": {"Sc 3d": {"electrons_per_atom": 1.9, "centre_eV": -2.68, "lower_mark_eV": -8.2, "upper_mark_eV": -0.4}, "Hf 5d": {"electrons_per_atom": 2.9, "centre_eV": -3.31, "lower_mark_eV": -8.9, "upper_mark_eV": -0.6}, "B 2p": {"electrons_per_atom": 2.5, "centre_eV": -4.04, "lower_mark_eV": -8.7, "upper_mark_eV": -1.6}}, "states_at_the_fermi_level_per_eV_per_atom": 0.18, "mean_states_per_eV_per_atom_in_ranges_from_the_fermi_level": {"−1.5 to 0 eV": 0.27, "−0.3 to 0 eV": 0.21, "0 to 0.3 eV": 0.16, "0 to 1.5 eV": 0.11}, "shares_at_the_fermi_level_percent": {"Hf 5d": 37, "Sc 3d": 33, "B 2p": 26, "the rest": 4}, "states_at_the_fermi_level_per_eV_per_atom_of_its_element": {"Sc 3d": 0.36, "Hf 5d": 0.4, "B 2p": 0.071}}, "ground_state": {"method": "r²SCAN", "program": "our DFT code", "energy_above_hull_meV_per_atom": 0, "magnetic_order": "none"}, "notes_on_the_results": {"notes": ["Within 1.5 eV of the Fermi level the density of states, per eV and atom and averaged over about 0.1 eV, is highest (0.35) at the lower end of that range. Within 1.5 eV of the Fermi level it is lowest (0.058) at +1.15 eV."]}, "run_times": {"this_property": ["Our DFT code, r²SCAN single point with density of states (6 atoms, 13×13×13 k-mesh, 24×24×24 k-mesh for the density of states): 18 s on 16 vCPUs (AMD EPYC)."]}}